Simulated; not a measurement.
{"formula": "CsBrF4", "space_group": "Immm", "property": "orbital make-up of the electronic states", "method": {"name": "r²SCAN, with Löwdin's projections of the states", "program": "our DFT code", "known_error": "In our tests on 61 crystals, our DFT code and VASP agreed within 0.05 eV on a centre and 1 point on a share nine times in ten, but another choice of orbitals often changes a share by 10 to 60% of itself, and typically moves a centre by 0.1 eV, or by 0.3 for an early metal's d and 0.7 for a metal's p."}, "notes": ["Our DFT code projects the states on free atoms' orbitals, made orthogonal by Löwdin's method, and our own script averages over energy, so counts and shares are approximate.", "A shell's centre is the mean energy of the middle 80% of its filled states, over all its element's atoms, and its marks are the means around their 10% and 90% points. Its count includes its share of the bonds, so a formally empty shell has one too.", "What a shell has below the lowest energy that is counted, as in the 2s bands of N, O and F, is left out, so its count can be short.", "Energies are from the valence-band top, and states are counted down to −12 eV, or −17 for Cs 5p. A shell may have gaps between its marks, so its centre is a mean and needn't be a level. Weight in a distant band can pull a mark far out, and the centre too.", "The shares of the highest filled and the lowest empty state are means over any states that are degenerate with them. Those within 0.3 eV can differ, since a flatter band nearby can outweigh that state.", "The rest of the states lies in shells that aren't named, such as most elements' outer s, or in no orbital, as between the atoms. Most metals' empty p shells aren't projected on, so their neighbours' counts and shares take in part of that weight.", "The empty d shell of Cs isn't projected on, so the other atoms' shares take in part of that weight.", "These states are calculated without spin–orbit coupling, which would split Br 4p and Cs 5p.", "The remaining notes are on the crystal's structure and ground state.", "The gap of a halide in r²SCAN is typically 25 to 35% too narrow, by our tests."], "structure": {"cell": {"a": 5.538, "b": 6.924, "c": 12.302}, "sites": [["Cs", "4i", 0, 0, 0.2164], ["Br", "2b", 0, 0.5, 0.5], ["Br", "2d", 0.5, 0, 0.5], ["F", "4g", 0, 0.2247, 0], ["F", "4j", 0.5, 0, 0.3436], ["F", "8l", 0, 0.308, 0.3881]], "relaxed_in": "r²SCAN", "starting_structure": "a calculated one from the Materials Project"}, "values": {"filled_shells": {"Cs 5p": {"electrons_per_atom": 6.0, "centre_eV": -5.69, "lower_mark_eV": -6.2, "upper_mark_eV": -4.5}, "Br 4p": {"electrons_per_atom": 3.3, "centre_eV": -4.09, "lower_mark_eV": -6.8, "upper_mark_eV": -0.2}, "F 2p": {"electrons_per_atom": 5.5, "centre_eV": -3.06, "lower_mark_eV": -5.9, "upper_mark_eV": -1.7}}, "shares_within_0.3_eV_of_the_valence_band_top_percent": {"Br 4p": 54, "F 2p": 45, "the rest": 1}, "shares_within_0.3_eV_of_the_conduction_band_bottom_percent": {"Br 4p": 57, "F 2p": 36, "the rest": 7}, "shares_of_the_highest_filled_state_percent": {"Br 4p": 54, "F 2p": 44, "the rest": 1}, "shares_of_the_lowest_empty_state_percent": {"Br 4p": 59, "F 2p": 36, "the rest": 6}}, "ground_state": {"method": "r²SCAN", "program": "our DFT code", "energy_above_hull_meV_per_atom": 0, "magnetic_order": "none"}, "notes_on_the_results": {"notes": ["The highest energy at which Cs 5p holds most of the states is −5.30 eV, and the next band begins 0.25 eV above that."]}, "run_times": {"this_property": ["Our DFT code, r²SCAN single point with density of states (12 atoms, 5×5×5 k-mesh, 11×11×11 k-mesh for the density of states): 22 s on 16 vCPUs (AMD EPYC)."]}}